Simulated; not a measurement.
{"formula": "V2Se3S", "space_group": "P-6m2", "property": "plasma frequency and Fermi velocity", "method": {"name": "r²SCAN+rVV10", "program": "The DFT code and BoltzTraP2 26.3.1", "known_error": "In our tests on 28 metals, its plasma frequencies missed the measured ones by 13% in the median and were mostly too high, most of all in the magnets Fe and FeSn, at 1.7 and 2.6 times the measured."}, "notes": ["BoltzTraP2 interpolated the bands from 240 irreducible k-points. The sums over the Fermi surface are at 300 K, without spin–orbit coupling. The plasma frequency is Drude's, unscreened. All electrons are taken to have one mean free path λ, which isn't calculated. Correlations that make electrons heavier are left out.", "These are the figures of the magnetic order that is given, and can change much with that order.", "The remaining notes are on the crystal's structure and ground state.", "r²SCAN+rVV10 can give a metal moments that are too large, or that the real one lacks, and can choose the wrong order."], "caution": "Some of these results are doubtful; see the notes after them.", "structure": {"cell": {"a": 3.295, "c": 25.325}, "sites": [["V", "1a", 0, 0, 0], ["V", "1b", 0, 0, 0.5], ["V", "2h", "1/3", "2/3", 0.2452], ["Se", "2g", 0, 0, 0.1824], ["Se", "2g", 0, 0, 0.3081], ["Se", "2h", "1/3", "2/3", 0.4371], ["S", "2h", "1/3", "2/3", 0.0574]], "relaxed_in": "r²SCAN+rVV10", "starting_structure": "a calculated one from the Alexandria database"}, "values": {"plasma_frequency_eV": 0.49, "rms_fermi_velocity_1e5_m_per_s": 1.59, "resistivity_times_mean_free_path_1e-16_ohm_m2": 354, "lowest_plasma_frequency_eV": 0.28, "highest_plasma_frequency_eV": 0.57, "resistivity_times_mean_free_path_along_best_axis_1e-16_ohm_m2": 269, "resistivity_times_mean_free_path_along_worst_axis_1e-16_ohm_m2": 946, "spin_polarisation_of_current_percent": 35}, "ground_state": {"method": "r²SCAN+rVV10", "program": "dft", "energy_above_hull_meV_per_atom": 32, "magnetic_order": "ferrimagnetic", "kind_of_order_is_decided_in_this_method": false}, "notes_on_the_results": {"notes": ["The plasma frequency is 0.57 eV in the ab plane and 0.28 along c, with a root mean square of 0.49.", "The resistivity times λ is 269 × 10⁻¹⁶ Ω m² in the ab plane and 946 along c, with a harmonic mean of 354.", "The mean plasma frequency is 0.40 eV for the spin of the positive moments and 0.28 eV for the spin of the negative moments, which add in squares. In these sums the two spins have 0.04 and 0.03 states per eV and atom, with root-mean-square velocities of 1.73 and 1.38 × 10⁵ m/s. With one relaxation time, the current's spin polarisation is 35%, in favour of the spin of the positive moments.", "In this method it has few carriers, whose number rests on a slight overlap of the bands, so these figures are only rough.", "The remaining notes are on the crystal's structure and ground state.", "The magnetic order is undecided, since the lowest states are too close to rank with confidence. Its opposed V moments are equal, as in an antiferromagnet, and it counts as ferrimagnetic only because no symmetry relates their sites.", "The V ions lie on a symmetry axis and, by a rough count from the net moment, may have their d level partly filled, and no run started from a Jahn–Teller distortion that alternates from ion to ion. So r²SCAN+rVV10 could have missed a gap that needs such a distortion, or an order of the orbitals or charges.", "The ground state's bands, in r²SCAN+rVV10, touch or overlap only slightly, and that functional can close a real gap."]}, "run_times": {"this_property": ["r²SCAN+rVV10 single point with band energies, 5 runs (12 atoms, 450 k-points, spin-polarised): from 29 s (bands at 48 k-points) to 1.7 min (bands at 320 k-points) on 16 vCPUs (AMD EPYC), summing to 5.3 min.", "BoltzTraP2, band interpolation and Boltzmann transport, 3 runs (12 atoms, 15 bands): from 3 s (48 irreducible k-points) to 6 s (240 irreducible k-points) on 4 vCPUs (AMD EPYC), summing to 12 s.", "Together these used 85 vCPU-minutes."]}}